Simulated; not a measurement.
{"formula": "Be4MnSe5", "space_group": "I-4", "property": "magnetic ordering temperature, exchange couplings and magnons", "method": {"name": "r²SCAN fit to collinear orders' energies, with a classical Monte Carlo", "program": "The DFT code and UppASD 6.0.2", "known_error": "On insulators in our tests, it came within a quarter of the measured ordering temperature for 8 of 17, and was mostly too high."}, "notes": ["These values belong to the calculated collinear order, which may well not be the real one, and another order would have others.", "The couplings are from the energies of collinear orders, with the relaxed crystal held. 12 runs were made, in cells of up to 40 atoms. The k-meshes have 15 to 36 points.", "The Curie–Weiss temperature is much rougher than an ordering temperature, and can have the wrong sign where couplings compete.", "A coupling's neighbours are the number of such pairs that an atom of its first site has, on average.", "With the same couplings, quantum spins S would have mean-field and Curie–Weiss temperatures (S + 1)/S times as large as these classical ones.", "For Cr, Mn, Fe and Ni, r²SCAN's couplings are about 1.2 to 2.2 times too strong (judging by Alaei et al., arXiv:2504.15764). Classical spins order too low, which partly hides that in the temperature.", "The remaining notes are on the crystal's structure and ground state.", "r²SCAN can choose the wrong magnetic order, or give one to a crystal that really has none."], "caution": "Some of these results are doubtful; see the notes after them.", "values": {"neel_temperature_K": null, "mean_field_temperature_K": null, "curie_weiss_temperature_K": -14, "model_keeps_the_order": null, "magnon_bandwidth_meV": null, "mean_spins_with_what_they_induce_μB": {"Mn": 5.0}, "chief_couplings": [{"pair": "Mn–Mn", "distance_Å": 5.33, "neighbours": 2, "spins": "opposed", "J_meV": -0.75}, {"pair": "Mn–Mn", "distance_Å": 6.49, "neighbours": 8, "spins": "half opposed", "J_meV": -0.25}]}, "structure": {"cell": {"a": 8.366, "c": 5.327}, "sites": [["Be", "8g", 0.0993, 0.3055, 0.502], ["Mn", "2a", 0, 0, 0], ["Se", "2c", 0, 0.5, 0.25], ["Se", "8g", 0.1095, 0.7848, 0.7233]], "relaxed_in": "r²SCAN", "starting_structure": "a calculated one, made by putting other elements into a structure from the Materials Project or the Crystallography Open Database and relaxing it with the learned potential PET-OMat"}, "ground_state": {"method": "r²SCAN", "program": "dft", "energy_above_hull_meV_per_atom": 36, "magnetic_order": "antiferromagnetic"}, "notes_on_the_results": {"notes": ["They are fitted to E = −Σ J e·e over pairs of unit vectors, so a positive J favours parallel spins. There are 3 couplings, out to 8.4 Å, which take in those of longer bonds. Of the couplings, 1 is too small to tell from none, and taken as none. The fit misses the energies by 0.10 meV per spin, where those energies span 2.7 meV per spin. So large a misfit could hide weak couplings that matter, so the results are rough.", "All of one atom's couplings add up to: Mn +1.51 meV. In such a sum each counts as positive where it favours this order. In the model, parallel spins lie 2.5 meV per spin above this order, with the structure held.", "Cooled in UppASD, the model ends in a spiral or canted state, 0.17 meV per spin below this order. That gain is 18.2% of the cooled state's energy. In that state the Mn–Mn pairs at 6.49 Å that are parallel in this order have a mean cosine of −0.31, and the Mn–Mn pairs at 6.49 Å that are opposed in this order have a mean cosine of −0.31. The gain is under twice what the fit misses its own energies by, so it doesn't show which state is really lower.", "In a classical Monte Carlo (UppASD) the cooled state orders at 3.1 K, against 7.0 K in mean field. Since that state isn't the collinear order that was calculated, neither of its temperatures is given as a value.", "The remaining notes are on the crystal's structure and ground state.", "Without a U, the gap in r²SCAN of a compound with moments on an open d shell can be several times too narrow."]}, "run_times": {"this_property": ["r²SCAN single point, 8 runs (spin-polarised): from 12 s to 27 s (both of those: 20 atoms, 36 k-points) on 16 vCPUs (Intel Xeon), summing to 2.4 min.", "r²SCAN single point, 4 runs (20 atoms, 24 k-points, spin-polarised): 16 to 28 s each on 4 vCPUs (Intel Xeon), summing to 92 s.", "UppASD, classical Heisenberg Monte Carlo temperature scan with the model's ground state (2 spins and 10 couplings per cell, supercells of some thousands of spins): 25 s on 16 vCPUs (AMD EPYC).", "Together these used 50 vCPU-minutes."]}}